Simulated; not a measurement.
{"formula": "BaAuGe", "space_group": "P-6m2", "property": "optical response and colour of a metal", "method": {"name": "r²SCAN", "program": "dft", "known_error": "In our tests on 21 metals, its reflectance near 633 nm missed the measured one by 4 percentage points in the median, but by 19 to 28 in copper, TiN and AuAl₂, and in an earlier test by 38 in VN."}, "notes": ["The spectrum is that of independent particles, without local fields or spin–orbit coupling. The free electrons' damping isn't calculated, but taken as 0.1 eV. The transitions between bands are smeared by 0.1 eV, and their lifetimes, which would smooth peaks and dips, are left out.", "A reflectance is a flat surface's at normal incidence, and the colour is that of its mirror reflection in daylight. They and ε are means over polarisations. The film is free-standing and has that mean ε, and the sunlight is AM1.5G. The sphere is far smaller than the wavelength, and a value for a range is a mean over photon energy. The dip is the lowest clear local minimum from 390 to 750 nm, and its place is only rough.", "r²SCAN puts the filled d bands of Au too high, so any transitions from them begin too low, in a true metal by some tenths of an eV.", "The lowest plasmon is taken as the first energy at which ε₁ rises through zero with an ε₂ under 2, or under 5 if that zero is sharp. The strongest peak of energy loss can lie far higher."], "structure": {"cell": {"a": 4.47, "c": 4.897}, "sites": [["Ba", "1a", 0, 0, 0], ["Au", "1d", "1/3", "2/3", 0.5], ["Ge", "1f", "2/3", "1/3", 0.5]], "relaxed_in": "r²SCAN", "starting_structure": "a calculated one from the Alexandria database"}, "values": {"unscreened_plasma_energy_of_free_electrons_eV": 4.11, "least_unscreened_plasma_energy_over_polarisations_eV": 1.7, "polarisation_of_plasmon_and_onset": "across c", "lowest_plasmon_eV": 2.91, "interband_onset_eV": null, "width_of_clear_window_above_plasmon_eV": 0.0, "reflectance_percent": {"450 nm": 42, "550 nm": 59, "633 nm": 54, "650 nm": 55}, "permittivity_at_633_nm": {"ε1": -3.4, "ε2": 13}, "dip_in_reflectance": {"wavelength_nm": 410, "reflectance_percent": 17}, "interband_ε2": {"0.5 eV": 7.8, "0.75 eV": 6.3, "1 eV": 6.0, "1.25 eV": 27, "1.5 eV": 23, "2 eV": 13, "3 eV": 3.2, "5 eV": 7.2}, "plasmonic_quality_−ε1/ε2_at_633_nm": 0.27, "colour_CIELAB": {"L*": 81, "a*": -11, "b*": 17, "C*": 20}, "sunlight_absorbed_by_an_opaque_piece_percent": 49, "daylight_through_a_10_nm_film_percent": 40, "width_of_hyperbolic_range_eV": 0.24, "absorption_of_a_small_sphere_in_water_um2_per_um3": {"400 to 700 nm": 29, "700 to 1350 nm": 5.1}, "mean_interband_ε2_from_800_to_2500_nm": 14}, "ground_state": {"method": "r²SCAN", "program": "dft", "energy_above_hull_meV_per_atom": 37, "magnetic_order": "none"}, "notes_on_the_results": {"notes": ["The free electrons' plasma energy is 4.11 eV (4.9 across c and 1.7 along c). The plasmon is given for light polarised across c, where the crystal conducts best. That polarisation's ε₁ first rises through zero at 0.96 eV, but with an ε₂ of 9.8 that is too damped to count as a plasmon. The lowest zero that is sharp, or has little loss, is the plasmon at 2.91 eV. By axis, the lowest plasmons are: 2.91 eV (a zero at 0.96 eV is too damped) across c and 7.96 eV (a zero at 0.48 eV is too damped) along c.", "Up to 8 eV, the mean ε₂ of the transitions between bands has local peaks of 26 at 1.4 eV and 7.6 at 5.1 eV. For light polarised across c, the ε₂ of the transitions between bands is already over 1 at 0.3 eV, the lowest energy that is looked at, so no onset is given. It is over 1 at the plasmon, so no clear window, in which it would stay under 1, opens there.", "At 633 nm, by axis, ε is −9.3 + 15i across c and 8.2 + 8.0i along c. Depending on the polarisation, it reflects 64% across c and 33% along c, a contrast of 31 points.", "Between 0.5 and 5 eV, a small sphere of it in water absorbs with its most prominent peak at 2.72 eV, where its cross-section for each volume is 79 μm² per μm³ and ε is −3.2 + 2.7i for the polarisation that absorbs most. The sphere's plasmon needs ε₁ near −3.5 and a small ε₂.", "From 0.59 eV to 0.83 eV the crystal is hyperbolic: ε₁ is negative for one polarisation and positive for another, and in both larger in size than ε₂. The loss matters least at 0.66 eV, where ε is −33 + 18i across c and 5.5 + 2.8i along c. Its lower end is set by the positive ε₁, and just beyond it ε is 3.4 + 3.7i along c. Its upper end is set by the negative ε₁, and just beyond it ε is −12 + 12i across c."]}, "run_times": {"this_property": ["r²SCAN single point with independent-particle optics (3 atoms, 900 k-points, 51 bands, k·p interpolation between the k-points): 33 s on 4 vCPUs (Intel Xeon)."]}}